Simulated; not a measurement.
{"formula": "Cs2Rb2TeSe", "space_group": "P4mm", "property": "spin–orbit splittings at the band edges", "method": {"name": "r²SCAN with spin–orbit coupling", "program": "dft", "known_error": "In our tests on 11 semiconductors with no atom heavier than tellurium, r²SCAN's split-off energies were typically 5% under the measured ones (in Carrier and Wei, arXiv:cond-mat/0403409), while its gaps are usually too narrow, and its spin splittings have had only one test against measurement (Sakano et al., arXiv:1205.3005)."}, "notes": ["The bands, and so the gap, were made self-consistent with spin–orbit coupling, with no atom moved.", "The remaining notes are on the crystal's structure and ground state.", "The gap in r²SCAN+rVV10 is typically 20 to 30% too narrow, by our tests.", "With spin–orbit coupling a gap in r²SCAN+rVV10 is usually too narrow, so it needn't be nearer the real one than the gap without."], "values": {"r²SCAN_gap_without_the_coupling_eV": 2.22, "r²SCAN_gap_with_the_coupling_eV": 2.11, "valence_top_at": "Γ", "conduction_bottom_at": "Γ", "valence_spin_splitting_meV": 0, "valence_spin_splitting_coefficient_α_eV_Å": "under 0.05", "conduction_spin_splitting_meV": 0, "conduction_spin_splitting_coefficient_α_eV_Å": "under 0.05"}, "structure": {"cell": {"a": 5.93, "c": 8.464}, "sites": [["Cs", "2c", 0.5, 0, 0], ["Rb", "2c", 0.5, 0, 0.4738], ["Te", "1a", 0, 0, 0.7222], ["Se", "1b", 0.5, 0.5, 0.2498]], "relaxed_in": "r²SCAN+rVV10", "starting_structure": "a calculated one from the Open Quantum Materials Database"}, "ground_state": {"method": "r²SCAN+rVV10", "program": "dft", "energy_above_hull_meV_per_atom": 42, "magnetic_order": "none"}, "notes_on_the_results": {"notes": ["Without the coupling, neither edge is a threefold level that lies clear of the other bands, so no split-off energy is given.", "Spins at the valence edge: the band's two branches lie within 1 meV of each other. Near Γ they have no splitting that is linear in k, or one with a coefficient under 0.05 eV Å. The fit gives about 0.011, which is too small to be resolved here.", "Spins at the conduction edge: the band's two branches lie within 1 meV of each other. Near Γ they have no splitting that is linear in k, or one with a coefficient under 0.05 eV Å. The fit gives about 0.029, which is too small to be resolved here."]}, "run_times": {"this_property": ["r²SCAN single point, 2 runs (6 atoms): 7 s (36 k-points) and 11 s (150 k-points) on 4 vCPUs (Intel Xeon).", "r²SCAN single point with band energies, 3 runs (6 atoms, 36 k-points): from 8 s (bands at 12 k-points) to 46 s (bands at 64 k-points) on 4 vCPUs (Intel Xeon), summing to 68 s.", "r²SCAN+SOC single point with band energies (6 atoms, 36 k-points, with a search for the band edges over many further k-points): 27 s on 16 vCPUs (Intel Xeon).", "Together these used 13 vCPU-minutes."]}}